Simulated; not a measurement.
{"material": "amorphous C₅₈H₃₂Si₁₀ at 2.470 g/cm³", "nominal_atomic_percent": {"C": 58.0, "H": 32.0, "Si": 10.0}, "how_its_cells_were_made": "Learned potentials (NEPs) cooled 6 melts of about 130 atoms (starting temperature 4000 K) at 8.8 K/ps, at the stated density. Of several coolings of each, the amorphous one of lowest energy was annealed by the learned potential PET-MAD. The amorphous ones were 5 from NEP89. VASP, in r²SCAN+rVV10 without spin, then relaxed each glass's atoms at 0 K. Springs hindered gas molecules from forming while it was hot. The density is an input. So fast a quench leaves far more dangling bonds than a real film has, and the composition may really crystallise or unmix.", "remarks": ["Some of these results are doubtful; see the notes after them."], "cells": 5, "density": {"method": "It's an input.", "g_per_cm3": 2.47}, "pressure": {"method": "The static pressure at that density, in r²SCAN+rVV10 by our DFT code.", "known_error": "It was within 1.5 GPa of VASP's in 19 films. It depends on the quench, and isn't a prediction of a deposited film's stress.", "caution": "Some of these results are doubtful; see the notes after them.", "gpa": 14.5, "notes_on_the_results": {"caution": ["At this density the quenched network is strongly compressed, so the values below aren't those of a film that is free of stress."]}}, "thermal_conductivity": {"method": "Calculated by the harmonic theory of Allen and Feldman, in r²SCAN+rVV10 without spin, by our plane-wave PAW DFT code. That relaxed each cell's atoms again at its volume, to 0.003 eV/Å, and found its force constants by perturbation theory, at 500 eV and the k-point (¼, ¼, ¼). They were interpolated to 4×4×4 wavevectors. The long-ranged forces of the Born charges are left out in every cell, where the filled and empty levels at that k-point, which may be a defect's, lie within 0.5 eV, and the levels there are smeared by 0.05 eV. A mode's diffusivity sums its couplings to the others by the heat flux, and we gave that sum's delta function a Gaussian's standard deviation of 2.4 to 2.5 meV, which is four spacings of the lower half of the modes. The modes have Bose–Einstein statistics, and the structure is frozen at every temperature. Anharmonicity, the long free paths of sound waves, any electrons' heat and a film's interfaces are left out.", "known_error": "It failed its check, and can read far too low. For 17 films of silicon nitride, silicon and carbon at room temperature, it gave a median 0.7 of the measured value, and 0.4 to 1.0 for eight in ten. It told them apart no better than one constant does. Hydrogenated silicon came out at a third of the measured value, and a bulk diamond-like carbon at under a tenth. Three carbon films read 0.8 to 1.5 at room temperature, and 0.4 to 0.9 at 100 K.", "numerical_tests": "In tests on ten networks' cells, more k-points moved the value at 300 K by 1% or less, and the Born charges' forces by up to 3%. Twice the atoms raised silicon's by 11%. VASP's force constants, with our own sum, agreed within about 1% in one cell.", "cautions": ["Some of these results are doubtful; see the notes after them."], "at_300_k_w_per_m_k": 1.18, "its_standard_error_over_the_cells": 0.02, "by_cell_at_300_k_w_per_m_k": {"1": 1.13, "2": 1.16, "3": 1.26, "4": 1.19, "5": 1.15}, "thermal_diffusivity_at_300_k_mm2_per_s": 0.574, "by_temperature_w_per_m_k": {"100 K": 0.393, "150 K": 0.648, "200 K": 0.863, "250 K": 1.04, "300 K": 1.18, "400 K": 1.38, "500 K": 1.51, "600 K": 1.6}, "notes_on_the_results": {"cautions": ["In every cell, halving or doubling the Gaussian changes the value at 100 K by 14 to 16%."]}}, "minimum_thermal_conductivity": {"method": "Cahill and Pohl's formula, for comparison, with the speeds of sound from Voigt's averages of VASP's r²SCAN+rVV10 elastic constants. For those a learned potential proposed how the ions follow a strain.", "known_error": "For 17 films, the value at 300 K was a median 0.75 of the measured one, and 0.55 to 1.5 for eight in ten. It told them apart no better than one constant does.", "longitudinal_and_transverse_speeds_km_per_s": [11.1, 6.24], "at_300_k_w_per_m_k": 1.9, "at_high_temperature_w_per_m_k": 3.7}, "thermodynamics": {"method": "Our harmonic sums over the same r²SCAN+rVV10 modes of our DFT code, at constant volume.", "known_error": "They weren't checked against measurements. They leave out anharmonicity, expansion, the glass transition and the configurational entropy.", "heat_capacity_j_per_g_k": {"100 K": 0.165, "150 K": 0.328, "200 K": 0.498, "250 K": 0.667, "300 K": 0.832, "400 K": 1.13, "500 K": 1.36, "600 K": 1.55}, "vibrational_entropy_at_300_k_j_per_k_and_mole_of_atoms": 5.6, "zero_point_energy_mev_per_atom": 202.0}, "vibrations": {"method": "Our sums over the same harmonic r²SCAN+rVV10 modes and Allen–Feldman diffusivities of our DFT code, with the cells pooled. A participation ratio is 1 where all atoms share a mode's energy equally.", "known_error": "They weren't checked against measurements. In four cells of various glasses, VASP's wavenumbers agreed within about 5 cm⁻¹ (root mean square). So small a cell describes the lowest band poorly, and overstates a localised mode's participation ratio.", "columns": ["per cent of the modes", "their mean diffusivity in mm²/s", "per cent of the conductivity at 300 K", "their mean participation ratio at Γ"], "by_wavenumber_per_cm": {"0 to 200": [4.1, 1.235, 25.0, 0.23], "200 to 400": [12.2, 0.708, 37.5, 0.28], "400 to 600": [12.8, 0.51, 21.7, 0.35], "600 to 800": [12.3, 0.374, 10.3, 0.32], "800 to 1000": [11.2, 0.24, 3.7, 0.26], "1000 to 1200": [12.7, 0.137, 1.3, 0.23], "1200 to 1400": [15.0, 0.083, 0.5, 0.17], "1400 to 1600": [8.0, 0.039, 0.1, 0.08], "1600 to 1800": [1.3, 0.003, 0.0, 0.03], "2000 to 2200": [0.3, 0.001, 0.0, 0.01], "2200 to 2400": [0.2, 0.0, 0.0, 0.01], "2400 to 2600": [0.1, 0.0, 0.0, 0.01], "2600 to 2800": [0.1, 0.0, 0.0, 0.01], "2800 to 3000": [2.1, 0.001, 0.0, 0.01], "3000 to 3200": [6.4, 0.003, 0.0, 0.01], "3200 to 3400": [1.4, 0.001, 0.0, 0.01]}}, "notes_on_the_results": {"remarks": ["1 of the 6 melts ended with crystallites or stacked layers, and is left out."]}, "run_times": ["r²SCAN+rVV10 relaxation, perturbation theory and Allen–Feldman sums in our DFT code, 5 runs (126 to 131 atoms): 465 to 510 s each on 16 vCPUs (AMD EPYC)."]}